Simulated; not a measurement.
{"formula": "HgCd2S3", "space_group": "Cmc2_1", "property": "point defect", "of": {"defect": "Cd on Hg's site"}, "method": {"name": "HSE06 supercell at one k-point, with the atoms held where r²SCAN+rVV10 left them after a search in PBEsol, and corrected for its size", "program": "VASP 6.6.1, with our DFT code for the band gap and the permittivities, and pydefect 0.10.1 for the correction"}, "notes": ["Charges from +2 to −2 were calculated, in a supercell of 48 atoms whose images lie 9.9 Å apart. There, at one mean-value k-point, away from Γ, VASP relaxed 17 defect structures with PBEsol, and then, with r²SCAN+rVV10, the best at each charge that the defect held. A relaxation stops, often at its first step in the second functional, once it is predicted to gain under 4 meV more in the first or 8 meV in the second, and that gain is counted. One that runs out of steps may have up to 50 meV left. The size correction (after Kumagai and Oba) uses a static permittivity of 11.0 to 12.2 by axis.", "An electron that might trap itself beside it wasn't sought. Only the nearest neighbours are listed, so longer bonds may be left out.", "The remaining notes are on the crystal's structure and ground state.", "Without spin–orbit coupling, a narrow gap in r²SCAN+rVV10 of a compound of Sb, Te, Hg or Tl can be too wide as well as too narrow."], "values": {"host_band_gap_eV": 1.61, "stable_charges": [0], "transition_levels": []}, "structure": {"cell": {"a": 12.447, "b": 7.189, "c": 6.767}, "sites": [["Hg", "4a", 0, 0.1678, 0], ["Cd", "8b", 0.1669, 0.3331, 0.4997], ["S", "4a", 0, 0.1683, 0.6216], ["S", "8b", 0.1679, 0.3351, 0.125]], "relaxed_in": "r²SCAN+rVV10", "starting_structure": "a calculated one from the Alexandria database"}, "ground_state": {"method": "r²SCAN+rVV10", "program": "our DFT code", "energy_above_hull_meV_per_atom": 17, "magnetic_order": "none"}, "notes_on_the_results": {"notes": ["VASP then ran HSE06 on one of the defect's structures and on the perfect cell, with the atoms held. Those are the states that were stable in r²SCAN or might become so, and the hybrid hasn't tested any other charge. The valence-band top is the perfect cell's highest level, moved by r²SCAN's step from its k-point to the true top, and the gap of 1.6 eV is HSE06's by our DFT code. These values leave out spin–orbit coupling, which narrows the ground state's gap by 0.02 eV.", "The defect is neutral at every Fermi level, with no level found in the gap. No positive state was found to be stable in the gap. No negative state was found to be stable in the gap.", "Counting from the valence-band top, the study from r²SCAN+rVV10's energies, in the same gap, has no level in the gap.", "At a charge of 0, it has 4 S at 2.53 Å, where Hg had 4 S at 2.56 Å."], "on_the_method": {"known_error": "This sort of defect wasn't checked systematically, but donors' levels deeper than 0.1 eV were 0.3 eV from measured ones on average, and anion vacancies' 0.5 eV."}}, "run_times": {"this_property": ["Our DFT code, r²SCAN single point, 2 runs (12 atoms): 9 s (36 k-points) and 24 s (128 k-points) on 4 vCPUs (AMD EPYC).", "Our DFT code, r²SCAN single point with band energies, 2 runs (12 atoms, 36 k-points): 11 s (bands at 4 k-points) and 29 s (bands at 55 k-points) on 4 vCPUs (AMD EPYC).", "Our DFT code, HSE06 single point (12 atoms, 64 k-points): 2.5 min on 16 vCPUs (Intel Xeon).", "Our DFT code, r²SCAN single point with band energies (12 atoms, 64 k-points, bands at 4 k-points): 25 s on 4 vCPUs (Intel Xeon).", "Our DFT code, r²SCAN DFPT Γ-point phonons, permittivity and Born charges with their ground state (12 atoms, 96 k-points, 336-point k-mesh for the density and further k-points of its own for the field's response): 4.8 min on 16 vCPUs (Intel Xeon).", "pydefect, finite-size charge corrections, 14 runs: 2 to 3 s each on 4 vCPUs (Intel Xeon), summing to 30 s.", "Its runs, timed or not, include those on the perfect crystal, and the semilocal search for the defect's structures."]}}